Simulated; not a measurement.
{"material": "ZrO2, as a (001) film at 0% biaxial strain", "wanted": "its permittivity, stiffness and piezoelectric constants", "series": ["Fluorite oxides, in a cell of 32 formula units, as a (001) film at 0% strain: the host changes", "ZrO2, in a cell of 32 formula units, as a film at 0% strain: the film's plane changes", "ZrO2, in a cell of 32 formula units, as a (001) film: the strain changes"], "method": "Plane-wave PAW DFT in our DFT code, at 0 K, in a neutral periodic cell of 32 formula units, Zr32O64, with a smooth cutoff centred at 570 eV (510 in HSE06). Structures were searched with the learned potential PET-MAD, and relaxed on the forces of r²SCAN+rVV10. The film is a bulk cell with no surfaces, whose plane is held at this strain from the same composition's stress-free polar phase (positive is tensile). It can stretch and shear out of that plane. The other phases are clamped to that plane, each in the lowest of the orientations that fit it best. One that wasn't found may last in an orientation that fits less well. Values in r²SCAN, PBEsol and LDA are each relaxed again in that functional, on its own lattice. Gaps are between the last filled and the first empty level on four k-points that include Γ, after a search for lower electronic states, and HSE06's are on the r²SCAN+rVV10 structures. Optical permittivities and Born charges are by perturbation theory, on k-points that our DFT code refines. The ions' harmonic response, the stiffness and the Berry phases are by finite differences on the k-point (¼, ¼, ¼).", "definitions": "Permittivities are relative and at fixed strain, stiffnesses are at fixed field, and piezoelectric constants are the proper ones. All are those of one domain, with no part from moving walls, hopping defects or a change of phase. Axes 1, 2 and 3 are x, y and z, which lie along or near each cell's a, b and c. In the polar phase a is the long axis, and c points along the polarisation as counted from the fluorite structure. The tetragonal phase has a cell like the fluorite's, and its fourfold axis is that of its largest shift, which is usually a. d33f is along the normal of the film, with the plane across it clamped. A mean is a third of the trace. Stiffnesses are the slopes of the stress in the strained state, and C13 is that of σ3. The effective polar frequency is that at which one vibration with all the Born charges' strength would give the ions' part of the permittivity. The shifts are means along axis 3, for a field or a strain along it, and linearity is tested only there. Coordinations are Hoppe's effective ones.", "known_errors": ["Mean errors of r²SCAN+rVV10 against measurements at room temperature, with marks that were set beforehand: monoclinic and polar fluorites' static permittivity, 17% on 4 values (mark 25%); bulk yttria-stabilised zirconia's static permittivity, 21% on 4 values (mark 20%) and 44% on 1 change with doping, which misses; doped tetragonal and cubic films' static permittivity, 41% on 6 values (mark 25%), which misses; yttria-stabilised zirconia's optical permittivity, 9% on 1 value (mark 10%).", "For HfO2 and its alloys alone, the sizes were off by these amounts: static permittivity −31 to +145% (8 values).", "For ZrO2 and its alloys alone, the sizes were off by these amounts: static permittivity −11 to +27% (6 values); optical permittivity +9% (1 value).", "Laboratories differ by up to about half on these permittivities. Stiffnesses, piezoelectric constants, strained films and uncompensated vacancies weren't checked against measurements.", "Against denser k-meshes, in one or two doped cells, the semilocal permittivities, stiffnesses and e33 moved by 0.2% at most, and the shears' e by under 2%, but the one k-point splits tetragonal HfO2's two equal principal values by up to 6%.", "In 16 polar cells VASP, along our DFT code's patterns of shifts, differed on average by 2.9% in the ions' part of ε33, 3.7% in e33 and 0.6% in C33.", "In 3 doped hafnias, the standard deviation between two or three quasi-random arrangements was 0 to 2% in the monoclinic phase's mean static permittivity, 1 to 5% in the polar one's, 18 to 39% in the tetragonal one's and 7 to 43% in e33.", "In 5 doped zirconias, the standard deviation between two or three quasi-random arrangements was 0 to 1% in the monoclinic phase's mean static permittivity, 1 to 10% in the polar one's, 2 to 7% in the tetragonal one's and 3 to 32% in e33."], "phases": {"polar orthorhombic (Pca2₁)": {"mean_static_permittivity": {"r²SCAN+rVV10": 25.0, "r²SCAN": 25.8, "PBEsol": 26.4, "LDA": 24.5}, "static_permittivity_normal_to_the_film": {"r²SCAN+rVV10": 26.7, "r²SCAN": 27.6, "PBEsol": 27.4, "LDA": 25.5}, "static_permittivity_11_22_33": {"r²SCAN+rVV10": [21.4, 27.0, 26.7], "r²SCAN": [21.9, 28.1, 27.6], "PBEsol": [22.7, 29.0, 27.4], "LDA": [21.3, 26.8, 25.5]}, "mean_optical_permittivity": {"r²SCAN+rVV10": 5.06, "r²SCAN": 5.04, "PBEsol": 5.52, "LDA": 5.5}, "e33_C_per_m2": {"r²SCAN+rVV10": -1.66, "r²SCAN": -1.49, "PBEsol": -1.57, "LDA": -1.78}, "e31_C_per_m2": {"r²SCAN+rVV10": -1.67, "r²SCAN": -1.94, "PBEsol": -1.57, "LDA": -1.21}, "e32_C_per_m2": {"r²SCAN+rVV10": -1.91, "r²SCAN": -1.91, "PBEsol": -1.8, "LDA": -1.72}, "e15_C_per_m2": {"r²SCAN+rVV10": -0.26, "r²SCAN": -0.31, "PBEsol": -0.26, "LDA": -0.19}, "e24_C_per_m2": {"r²SCAN+rVV10": 0.73, "r²SCAN": 0.74, "PBEsol": 0.78, "LDA": 0.77}, "d33f_pm_per_V": {"r²SCAN+rVV10": -4.42, "r²SCAN": -3.91, "PBEsol": -4.3, "LDA": -4.77}, "C11_C22_C33_GPa": {"r²SCAN+rVV10": [379, 389, 375], "r²SCAN": [357, 388, 381], "PBEsol": [368, 376, 364], "LDA": [405, 394, 373]}, "C23_C13_C12_GPa": {"r²SCAN+rVV10": [126, 111, 148], "r²SCAN": [126, 103, 137], "PBEsol": [125, 113, 147], "LDA": [133, 129, 167]}, "C44_C55_C66_GPa": {"r²SCAN+rVV10": [88, 90, 127], "r²SCAN": [86, 84, 122], "PBEsol": [82, 85, 121], "LDA": [87, 94, 131]}, "gap_eV": {"r²SCAN+rVV10": 4.4, "r²SCAN": 4.4, "PBEsol": 3.87, "LDA": 3.9, "HSE06": 5.52}, "lattice_constants_A": {"r²SCAN+rVV10": [5.271, 5.061, 5.083], "r²SCAN": [5.286, 5.072, 5.097], "PBEsol": [5.257, 5.051, 5.07], "LDA": [5.213, 5.016, 5.03]}, "what_explains_them_in_r²SCAN+rVV10": {"volume_per_cation_site_A3": 33.9, "density_g_per_cm3": 6.036, "by_element": {"Zr": {"coordination": 6.8, "bond_A": 2.147, "bader_charge_e": 2.69, "mean_born_charge_e": 5.38, "shift_against_O_pm_per_MV_per_cm": 0.88, "shift_against_O_pm_per_percent_of_strain": -1.2}, "O": {"coordination": 3.4, "bond_A": 2.145, "bader_charge_e": -1.35, "mean_born_charge_e": -2.69}}, "mean_stress_in_the_plane_GPa": 0.0, "anions'_mean_polar_shift_A": 0.289, "effective_polar_frequency_per_cm": 307, "ions'_part_of_the_permittivity_33": {"linear": 21.7, "between fields of ±1 MV/cm": 21.7}, "with_the_ions_clamped": {"e33_C_per_m2": 0.66, "C33_GPa": 423}, "ions'_part_of_e33_C_per_m2": {"linear": -2.32, "between strains of ±0.5%": -2.33}}}, "tetragonal (P4₂/nmc)": {"orientation": "It has its fourfold axis in the film's plane.", "mean_static_permittivity": {"r²SCAN+rVV10": 51.9, "r²SCAN": 59.6, "PBEsol": 56.8, "LDA": 45.2}, "static_permittivity_normal_to_the_film": {"r²SCAN+rVV10": 69.7, "r²SCAN": 81.7, "PBEsol": 76.4, "LDA": 58.3}, "static_permittivity's_principal_values": {"r²SCAN+rVV10": [17.8, 68.1, 69.7], "r²SCAN": [17.7, 79.5, 81.7], "PBEsol": [19.0, 74.9, 76.4], "LDA": [19.4, 57.9, 58.3]}, "mean_optical_permittivity": {"r²SCAN+rVV10": 5.08, "r²SCAN": 5.05, "PBEsol": 5.55, "LDA": 5.55}, "gap_eV": {"r²SCAN+rVV10": 4.66, "r²SCAN": 4.66, "PBEsol": 4.08, "LDA": 4.08, "HSE06": 5.75}, "lattice_constants_A": {"r²SCAN+rVV10": [5.271, 5.061, 5.078], "r²SCAN": [5.286, 5.072, 5.091], "PBEsol": [5.257, 5.051, 5.064], "LDA": [5.213, 5.016, 5.022]}, "share_of_Hf_and_Zr_with_eight_bonds_of_those_that_vacancies_allow": {"r²SCAN+rVV10": 1.0, "r²SCAN": 1.0, "PBEsol": 1.0, "LDA": 1.0}, "what_explains_them_in_r²SCAN+rVV10": {"volume_per_cation_site_A3": 33.87, "density_g_per_cm3": 6.042, "by_element": {"Zr": {"coordination": 6.4, "bond_A": 2.148, "bader_charge_e": 2.69, "mean_born_charge_e": 5.43, "shift_against_O_pm_per_MV_per_cm": 2.61}, "O": {"coordination": 3.2, "bond_A": 2.148, "bader_charge_e": -1.35, "mean_born_charge_e": -2.72}}, "mean_stress_in_the_plane_GPa": 1.2, "anions'_mean_tetragonal_shift_along_a_b_c_A": [0.29, 0.0, 0.0], "effective_polar_frequency_per_cm": 201, "ions'_part_of_the_permittivity_33": {"linear": 64.4, "between fields of ±1 MV/cm": 64.1}}}, "monoclinic (P2₁/c)": {"orientation": "It has its long axis (when stress-free) along the film's normal and its twofold axis in the film's plane.", "mean_static_permittivity": {"r²SCAN+rVV10": 19.8, "r²SCAN": 20.2, "PBEsol": 20.7, "LDA": 19.5}, "static_permittivity_normal_to_the_film": {"r²SCAN+rVV10": 16.4, "r²SCAN": 16.8, "PBEsol": 17.0, "LDA": 16.0}, "static_permittivity's_principal_values": {"r²SCAN+rVV10": [16.1, 21.2, 22.2], "r²SCAN": [16.5, 21.8, 22.4], "PBEsol": [16.8, 22.1, 23.2], "LDA": [15.8, 20.6, 22.0]}, "mean_optical_permittivity": {"r²SCAN+rVV10": 4.92, "r²SCAN": 4.89, "PBEsol": 5.34, "LDA": 5.33}, "gap_eV": {"r²SCAN+rVV10": 4.23, "r²SCAN": 4.18, "PBEsol": 3.62, "LDA": 3.66, "HSE06": 5.31}, "lattice_constants_A": {"r²SCAN+rVV10": [5.271, 5.061, 5.269], "r²SCAN": [5.286, 5.072, 5.308], "PBEsol": [5.257, 5.051, 5.283], "LDA": [5.213, 5.016, 5.233]}, "what_explains_them_in_r²SCAN+rVV10": {"angles_deg": [81.5, 90.0, 90.0], "volume_per_cation_site_A3": 34.75, "density_g_per_cm3": 5.889, "by_element": {"Zr": {"coordination": 6.7, "bond_A": 2.141, "bader_charge_e": 2.68, "mean_born_charge_e": 5.3, "shift_against_O_pm_per_MV_per_cm": 0.46}, "O": {"coordination": 3.4, "bond_A": 2.141, "bader_charge_e": -1.34, "mean_born_charge_e": -2.65}}, "mean_stress_in_the_plane_GPa": -0.8, "effective_polar_frequency_per_cm": 350, "ions'_part_of_the_permittivity_33": {"linear": 11.7, "between fields of ±1 MV/cm": 11.7}}}}, "r²SCAN+rVV10_structure_of_the_polar_phase": {"cell_A": [[10.541, 0.0, 0.0], [0.0, 10.122, 0.0], [-0.002, -0.002, 10.166]], "fractional_positions": {"Zr": "0.9846 0.9915 0.0001; 0.9846 0.9915 0.5001; 0.0154 0.7585 0.7500; 0.0154 0.7585 0.2500; 0.9846 0.4915 0.0001; 0.9846 0.4915 0.5001; 0.0154 0.2585 0.7500; 0.0154 0.2585 0.2500; 0.7654 0.9915 0.7501; 0.7654 0.9915 0.2501; 0.7346 0.7585 0.0001; 0.7346 0.7585 0.5000; 0.7654 0.4915 0.7501; 0.7654 0.4915 0.2501; 0.7346 0.2585 0.0001; 0.7346 0.2585 0.5000; 0.4846 0.9915 0.0001; 0.4846 0.9915 0.5001; 0.5154 0.7585 0.7500; 0.5154 0.7585 0.2500; 0.4846 0.4915 0.0001; 0.4846 0.4915 0.5001; 0.5154 0.2585 0.7500; 0.5154 0.2585 0.2500; 0.2654 0.9915 0.7501; 0.2654 0.9915 0.2501; 0.2346 0.7585 0.0000; 0.2346 0.7585 0.5000; 0.2654 0.4915 0.7501; 0.2654 0.4915 0.2501; 0.2346 0.2585 0.0000; 0.2346 0.2585 0.5000", "O": "0.8660 0.8559 0.8744; 0.8840 0.8559 0.6244; 0.8660 0.8559 0.3744; 0.8840 0.8559 0.1244; 0.9339 0.5898 0.8189; 0.8162 0.5899 0.5689; 0.9339 0.5898 0.3189; 0.8162 0.5899 0.0689; 0.8660 0.3559 0.8744; 0.8840 0.3559 0.6244; 0.8660 0.3559 0.3744; 0.8840 0.3559 0.1244; 0.9339 0.0898 0.8189; 0.8162 0.0899 0.5689; 0.9339 0.0898 0.3189; 0.8162 0.0899 0.0689; 0.6160 0.8941 0.8744; 0.6340 0.8941 0.6244; 0.6160 0.8941 0.3744; 0.6340 0.8941 0.1244; 0.6838 0.6602 0.8188; 0.5662 0.6602 0.5689; 0.6838 0.6602 0.3188; 0.5662 0.6602 0.0689; 0.6160 0.3941 0.8744; 0.6340 0.3941 0.6244; 0.6160 0.3941 0.3744; 0.6340 0.3941 0.1244; 0.6838 0.1602 0.8188; 0.5662 0.1602 0.5689; 0.6838 0.1602 0.3188; 0.5662 0.1602 0.0689; 0.3660 0.8559 0.8744; 0.3840 0.8559 0.6244; 0.3660 0.8559 0.3744; 0.3840 0.8559 0.1244; 0.4339 0.5898 0.8189; 0.3162 0.5899 0.5689; 0.4339 0.5898 0.3189; 0.3162 0.5899 0.0689; 0.3660 0.3559 0.8744; 0.3840 0.3559 0.6244; 0.3660 0.3559 0.3744; 0.3840 0.3559 0.1244; 0.4339 0.0898 0.8189; 0.3162 0.0899 0.5689; 0.4339 0.0898 0.3189; 0.3162 0.0899 0.0689; 0.1160 0.8941 0.8744; 0.1340 0.8941 0.6244; 0.1160 0.8941 0.3744; 0.1340 0.8941 0.1244; 0.1838 0.6602 0.8188; 0.0662 0.6602 0.5689; 0.1838 0.6602 0.3188; 0.0662 0.6602 0.0689; 0.1160 0.3941 0.8744; 0.1340 0.3941 0.6244; 0.1160 0.3941 0.3744; 0.1340 0.3941 0.1244; 0.1838 0.1602 0.8188; 0.0662 0.1602 0.5689; 0.1838 0.1602 0.3188; 0.0662 0.1602 0.0689"}}, "run_times": ["one phase's search with PET-MAD, and its r²SCAN+rVV10 relaxations in our DFT code, 3 runs (96 atoms): 53 to 91 s each on 4 vCPUs (AMD EPYC).", "one phase's r²SCAN+rVV10 relaxations in our DFT code as a clamped film, with starts and steps from PET-MAD, 3 runs (96 atoms): 73 to 118 s each on 4 vCPUs (AMD EPYC).", "r²SCAN+rVV10 relaxations and responses to fields and strains, for 3 phases, in our DFT code (96 atoms): 4,150 s on 8 vCPUs (AMD EPYC).", "the phases relaxed again in r²SCAN, in our DFT code, with steps from PET-MAD (96 atoms): 307 s on 4 vCPUs (AMD EPYC).", "r²SCAN relaxations and responses to fields and strains, for 3 phases, in our DFT code (96 atoms): 2,415 s on 8 vCPUs (AMD EPYC).", "the phases relaxed again in PBEsol, in our DFT code, with steps from PET-MAD (96 atoms): 145 s on 4 vCPUs (AMD EPYC).", "PBEsol relaxations and responses to fields and strains, for 3 phases, in our DFT code (96 atoms): 1,952 s on 8 vCPUs (AMD EPYC).", "the phases relaxed again in LDA, in our DFT code, with steps from PET-MAD (96 atoms): 163 s on 4 vCPUs (AMD EPYC).", "LDA relaxations and responses to fields and strains, for 3 phases, in our DFT code (96 atoms): 1,802 s on 8 vCPUs (AMD EPYC).", "HSE06 single points in our DFT code, with a search for lower electronic states (96 atoms): 28 s on one H200."]}